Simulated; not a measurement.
{"material": "amorphous Ti₄₅Zn₃₁Ba₁₅Ta₉ oxide", "nominal_atomic_percent": {"Ba": 5.8, "O": 61.32, "Ta": 3.48, "Ti": 17.41, "Zn": 11.99}, "how_its_cells_were_made": "The learned potential PET-MAD-S 1.6 cooled 6 melts of about 100 atoms (starting temperature 3100 to 3700 K) at 69 to 81 K/ps, with its pressure corrected to DFT's, to 45% of their starting temperature, and then to 300 K in a few ps. VASP, in r²SCAN+rVV10 without spin, then relaxed each glass's atoms and volume at 0 K. Springs kept the hot anions from pairing. So fast a quench leaves more disorder than a real glass has, and the composition may really crystallise or unmix.", "cell": "Number 1 of 6. One cell's values scatter about the glass's.", "atoms_in_the_cell": {"Ba": 6, "O": 62, "Ta": 4, "Ti": 17, "Zn": 12}, "structure": {"method": "A learned potential's quench, last relaxed in r²SCAN+rVV10 by our DFT code.", "cubic_cell_side_angstrom": 10.925, "positions_angstrom": {"Ba": [[0.62, 4.97, 0.13], [8.07, 2.51, 10.85], [4.03, 0.07, 10.7], [1.15, 8.34, 3.96], [9.98, 3.2, 7.02], [3.56, 10.01, 6.81]], "O": [[1.78, 10.86, 5.03], [2.4, 6.6, 1.9], [5.17, 10.77, 4.63], [1.92, 2.37, 0.02], [7.42, 1.54, 5.74], [3.33, 3.95, 7.17], [7.5, 9.87, 3.69], [6.49, 10.27, 10.19], [0.92, 9.08, 7.82], [4.96, 8.53, 8.72], [6.83, 10.23, 7.27], [9.6, 10.29, 5.91], [2.2, 6.12, 4.77], [1.23, 9.47, 1.67], [7.22, 7.59, 9.99], [10.05, 6.85, 2.76], [0.38, 0.07, 10.63], [8.63, 9.06, 1.18], [0.74, 1.41, 2.46], [6.18, 4.17, 0.58], [5.5, 2.86, 4.13], [4.61, 5.84, 3.06], [8.91, 9.41, 8.87], [5.03, 6.28, 0.15], [3.26, 7.06, 7.54], [7.97, 1.81, 8.43], [9.72, 3.87, 1.9], [3.42, 1.39, 3.06], [0.74, 2.41, 5.01], [3.08, 5.25, 9.96], [3.73, 3.87, 1.61], [10.02, 7.66, 6.86], [7.32, 4.71, 3.45], [5.3, 5.77, 8.61], [5.48, 5.27, 5.89], [10.74, 0.79, 8.0], [3.75, 8.64, 3.04], [1.3, 4.12, 2.68], [3.69, 1.76, 6.0], [7.59, 4.73, 9.27], [8.04, 7.12, 4.49], [5.38, 8.05, 5.1], [5.39, 10.61, 2.01], [4.44, 2.8, 9.83], [9.25, 0.74, 1.28], [3.75, 8.33, 0.18], [10.55, 3.0, 9.61], [3.14, 3.74, 4.45], [0.7, 5.54, 7.69], [6.04, 7.97, 2.22], [9.33, 1.81, 3.9], [5.77, 3.11, 7.3], [2.37, 1.36, 8.5], [7.01, 1.6, 2.58], [1.87, 7.45, 9.71], [8.14, 5.01, 6.66], [4.93, 0.85, 8.17], [8.19, 5.89, 1.01], [9.9, 4.52, 4.35], [10.11, 10.2, 3.23], [10.24, 6.93, 9.69], [7.09, 7.51, 7.25]], "Ta": [[0.82, 1.58, 9.65], [3.81, 7.02, 9.49], [10.2, 9.98, 7.66], [8.46, 6.81, 6.28]], "Ti": [[6.96, 5.86, 10.66], [2.71, 5.26, 3.3], [6.77, 9.12, 8.85], [5.45, 9.13, 3.65], [4.26, 7.36, 1.8], [3.88, 2.39, 8.12], [6.51, 4.75, 7.76], [4.36, 4.28, 10.91], [6.7, 1.28, 7.42], [0.45, 7.17, 8.35], [8.48, 0.49, 2.86], [5.24, 1.03, 3.28], [2.42, 1.62, 4.7], [10.7, 3.24, 3.42], [0.07, 10.87, 1.63], [4.51, 3.63, 5.6], [8.98, 5.39, 2.74]], "Zn": [[1.77, 8.14, 0.55], [2.34, 5.53, 6.65], [2.31, 2.51, 1.87], [5.64, 4.13, 2.5], [6.17, 6.25, 4.24], [9.09, 8.13, 10.57], [6.78, 9.42, 0.98], [7.54, 2.88, 4.29], [10.78, 0.47, 4.74], [5.06, 7.09, 6.77], [8.84, 8.4, 2.96], [7.62, 10.44, 5.52]]}}, "density": {"method": "The volume that VASP's r²SCAN+rVV10 gave after the learned potential's quench.", "known_error": "It was 4% from the measured density (root mean square) in 45 oxide glasses and dense films.", "g_per_cm3": 5.27}, "thermal_conductivity": {"method": "Calculated by the harmonic theory of Allen and Feldman, in r²SCAN+rVV10 without spin, by our plane-wave PAW DFT code. That relaxed the cell's atoms again at its volume, to 0.003 eV/Å, and found its force constants by perturbation theory, at 500 eV and Γ. They were interpolated to 4×4×4 wavevectors, with the long-ranged forces of the Born charges. A mode's diffusivity sums its couplings to the others by the heat flux, and we gave that sum's delta function a Gaussian's standard deviation of 1 meV, which is four spacings of the lower half of the modes. The modes have Bose–Einstein statistics, and the structure is frozen at every temperature. Anharmonicity, the long free paths of sound waves, any electrons' heat and a film's interfaces are left out.", "known_error": "It usually reads low, and it failed its check on films. For about 55 bulk oxide glasses at room temperature, it gave a median 0.8 of the measured value, and 0.65 to 1.1 for eight in ten. About a quarter of those were measured as diffusivities, which we multiplied by our own heat capacities. For 19 oxide and nitride films the median was 0.8 too, but that range was 0.5 to 1.6, and it predicted the changes between one laboratory's films no better than assuming none. In–Zn and In–Ga–Zn oxides read 0.45 to 0.75, and no oxide of Hf or Zr could be checked. Other temperatures are nearly unchecked, and the cold values can be much lower still, as Si₃N₄'s was at 100 K.", "at_300_k_w_per_m_k": 0.785, "along_x_y_and_z_at_300_k_w_per_m_k": [0.79, 0.803, 0.761], "by_temperature_w_per_m_k": {"100 K": 0.399, "150 K": 0.548, "200 K": 0.655, "250 K": 0.731, "300 K": 0.785, "400 K": 0.852, "500 K": 0.89, "600 K": 0.913}}, "dielectric_response": {"method": "Perturbation theory in r²SCAN+rVV10 by our DFT code, on a shifted 2×2×2 mesh, with the ions' part from the harmonic modes at Γ. One soft mode can dominate that part in a cell.", "known_error": "These weren't themselves checked against measurements. In 356 oxide cells both constants were a median 2% above those of a method in VASP, whose static constant erred by about 25% against measured oxides. That one was 1.6 to 1.8 times too high for five of nine films with much La or Zr, and only 0.4 to 0.6 of the four highest measured constants, those of Nb₂O₅, SrTa₂O₆, LaLuO₃ and a bismuth borate.", "electronic_dielectric_constant": 4.42, "static_dielectric_constant": 20.6, "mean_born_charges_e": {"Ba": 2.92, "O": -2.35, "Ta": 5.19, "Ti": 4.72, "Zn": 2.26}}, "run_times": ["r²SCAN+rVV10 relaxation, perturbation theory with a field and Allen–Feldman sums in our DFT code (101 atoms): 626 s on 16 vCPUs (AMD EPYC)."]}